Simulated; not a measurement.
{"material": "amorphous Al₆₂Hf₃₈ oxide", "nominal_atomic_percent": {"Al": 23.05, "Hf": 14.13, "O": 62.83}, "how_its_cells_were_made": "The learned potential PET-MAD-S 1.6 cooled 6 melts of about 100 atoms (starting temperature 3900 to 4100 K) at 85 to 91 K/ps, with its pressure corrected to DFT's, to 45% of their starting temperature, and then to 300 K in a few ps. VASP, in r²SCAN+rVV10 without spin, then relaxed each glass's atoms and volume at 0 K. Springs kept the hot anions from pairing. So fast a quench leaves more disorder than a real glass has, and the composition may really crystallise or unmix.", "cells": 6, "density": {"method": "The volume that VASP's r²SCAN+rVV10 gave after the learned potential's quench.", "known_error": "It was 4% from the measured density (root mean square) in 45 oxide glasses and dense films.", "g_per_cm3": 6.06}, "thermal_conductivity": {"method": "Calculated by the harmonic theory of Allen and Feldman, in r²SCAN+rVV10 without spin, by our plane-wave PAW DFT code. That relaxed each cell's atoms again at its volume, to 0.003 eV/Å, and found its force constants by perturbation theory, at 500 eV and Γ. They were interpolated to 4×4×4 wavevectors, with the long-ranged forces of the Born charges. A mode's diffusivity sums its couplings to the others by the heat flux, and we gave that sum's delta function a Gaussian's standard deviation of 1.4 meV, which is four spacings of the lower half of the modes. The modes have Bose–Einstein statistics, and the structure is frozen at every temperature. Anharmonicity, the long free paths of sound waves, any electrons' heat and a film's interfaces are left out.", "known_error": "It usually reads low, and it failed its check on films. For about 55 bulk oxide glasses at room temperature, it gave a median 0.8 of the measured value, and 0.65 to 1.1 for eight in ten. About a quarter of those were measured as diffusivities, which we multiplied by our own heat capacities. For 19 oxide and nitride films the median was 0.8 too, but that range was 0.5 to 1.6, and it predicted the changes between one laboratory's films no better than assuming none. In–Zn and In–Ga–Zn oxides read 0.45 to 0.75, and no oxide of Hf or Zr could be checked. Other temperatures are nearly unchecked, and the cold values can be much lower still, as Si₃N₄'s was at 100 K.", "numerical_tests": "In tests on three to fourteen oxide cells each, other k-points, a higher cutoff or HSE06 moved the value at 300 K by under 2%. Twice the atoms moved Al₂O₃'s by 2%, and SiO₂'s by −1 ± 8%. VASP's force constants, with our own sum, agreed within 3% in two cells.", "at_300_k_w_per_m_k": 0.954, "its_standard_error_over_the_cells": 0.01, "by_cell_at_300_k_w_per_m_k": {"1": 0.965, "2": 0.916, "3": 1.0, "4": 0.931, "5": 0.941, "6": 0.971}, "thermal_diffusivity_at_300_k_mm2_per_s": 0.379, "by_temperature_w_per_m_k": {"100 K": 0.375, "150 K": 0.575, "200 K": 0.738, "250 K": 0.861, "300 K": 0.954, "400 K": 1.07, "500 K": 1.14, "600 K": 1.19}}, "minimum_thermal_conductivity": {"method": "Cahill and Pohl's formula, for comparison, with the speeds of sound from Voigt's averages of VASP's r²SCAN+rVV10 elastic constants. For those a learned potential proposed how the ions follow a strain.", "known_error": "For about 75 oxides and nitrides, the value at 300 K was a median 1.0 times the measured one, and 0.7 to 1.6 for eight in ten. Such cells' Young's moduli average about a fifth under the measured ones, so the speeds are probably a tenth low.", "longitudinal_and_transverse_speeds_km_per_s": [5.91, 3.2], "at_300_k_w_per_m_k": 1.2, "at_high_temperature_w_per_m_k": 1.4}, "thermodynamics": {"method": "Our harmonic sums over the same r²SCAN+rVV10 modes of our DFT code, at constant volume.", "known_error": "They weren't checked against measurements. They leave out anharmonicity, expansion, the glass transition and the configurational entropy.", "heat_capacity_j_per_g_k": {"100 K": 0.141, "150 K": 0.23, "200 K": 0.306, "250 K": 0.368, "300 K": 0.415, "400 K": 0.478, "500 K": 0.516, "600 K": 0.539}, "vibrational_entropy_at_300_k_j_per_k_and_mole_of_atoms": 15.9, "zero_point_energy_mev_per_atom": 81.5}, "vibrations": {"method": "Our sums over the same harmonic r²SCAN+rVV10 modes and Allen–Feldman diffusivities of our DFT code, with the cells pooled. A participation ratio is 1 where all atoms share a mode's energy equally.", "known_error": "They weren't checked against measurements. In four cells of various glasses, VASP's wavenumbers agreed within about 5 cm⁻¹ (root mean square). So small a cell describes the lowest band poorly, and overstates a localised mode's participation ratio.", "columns": ["per cent of the modes", "their mean diffusivity in mm²/s", "per cent of the conductivity at 300 K", "their mean participation ratio at Γ", "per cent of the infrared intensity at Γ, by the Born charges of every cell"], "by_wavenumber_per_cm": {"0 to 50": [0.9, 1.166, 3.9, 0.12, 0.1], "50 to 100": [4.9, 0.514, 9.4, 0.16, 0.6], "100 to 150": [6.8, 0.383, 9.7, 0.19, 1.0], "150 to 200": [6.5, 0.376, 8.9, 0.34, 2.6], "200 to 250": [6.8, 0.395, 9.3, 0.43, 3.4], "250 to 300": [7.1, 0.4, 9.4, 0.45, 5.1], "300 to 350": [7.2, 0.404, 9.2, 0.44, 6.8], "350 to 400": [7.0, 0.379, 7.9, 0.44, 6.9], "400 to 450": [6.8, 0.375, 7.0, 0.43, 7.9], "450 to 500": [6.9, 0.354, 6.2, 0.4, 8.7], "500 to 550": [6.4, 0.331, 4.9, 0.38, 9.6], "550 to 600": [5.8, 0.307, 3.8, 0.36, 9.7], "600 to 650": [5.2, 0.29, 2.9, 0.35, 9.6], "650 to 700": [4.9, 0.269, 2.2, 0.29, 7.5], "700 to 750": [4.4, 0.269, 1.8, 0.28, 6.8], "750 to 800": [4.2, 0.268, 1.5, 0.25, 4.9], "800 to 850": [3.6, 0.25, 1.1, 0.21, 3.7], "850 to 900": [2.8, 0.233, 0.7, 0.15, 3.0], "900 to 950": [1.5, 0.185, 0.3, 0.08, 1.7], "950 to 1000": [0.3, 0.12, 0.0, 0.03, 0.5]}}, "dielectric_response": {"method": "Perturbation theory in r²SCAN+rVV10 by our DFT code, on a shifted 2×2×2 mesh, with the ions' part from the harmonic modes at Γ. One soft mode can dominate that part in a cell, so these are medians over every cell.", "known_error": "These weren't themselves checked against measurements. In 356 oxide cells both constants were a median 2% above those of a method in VASP, whose static constant erred by about 25% against measured oxides. That one was 1.6 to 1.8 times too high for five of nine films with much La or Zr, and only 0.4 to 0.6 of the four highest measured constants, those of Nb₂O₅, SrTa₂O₆, LaLuO₃ and a bismuth borate.", "electronic_dielectric_constant": 3.46, "static_dielectric_constant": 13.0, "mean_born_charges_e": {"Al": 2.89, "Hf": 4.66, "O": -2.12}}, "run_times": ["r²SCAN+rVV10 relaxation, perturbation theory with a field and Allen–Feldman sums in our DFT code, 6 runs (97 to 102 atoms): 458 to 649 s each on 16 vCPUs (AMD EPYC)."]}